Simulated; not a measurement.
{"material": "amorphous SiO₂/largely crystalline HfO₂ with an oxide layer of 75% Sr and 25% Li", "family": "dipole layers between amorphous silica and largely crystalline hafnia", "design": {"dopant": "Sr", "codopant": "Li", "share": 25}, "added_cations_1e14_per_cm2": {"Li": 1.81, "Sr": 5.44}, "method": "Learned potentials made this structure. NEP89 quenched the two films, and PET-MAD relaxed them, and then, with every mass set to 25 u, melted the middle of the stack at 5000 K, held it at 3200 K for 4.5 ps, cooled it to 1400 K in 9 ps and then to 100 K, and relaxed it. r²SCAN at 500 eV (PAW, Γ point, dipole correction) then relaxed it for up to 12 steps, towards 0.12 eV/Å. Atoms tagged 0 stayed where the potentials put them, and those tagged 2 moved as one body. The undoped stacks' and crystalline oxides' values were calculated beforehand in the DFT code, with the same PAW files. A threshold shift is the vacuum step of a blank, which is the same stack with a layer of HfO₂, less this stack's.", "check_against_measurements": "This method missed its check: for six elements, differences between mean shifts were 0.32 V off, where 0.25 was allowed and predicting no change gives 0.44. That supports a large change's direction, and not its size. The other quantities are unchecked. No measured shift was compared for Li. Measured with Sr alone, in other stacks: the most negative of five caps of unknown dose (Kirsch et al., Applied Physics Letters, 2008), whose shifts were 0.25 to 0.6 V in size (Sivasubramani et al., VLSI Symposium 2007).", "limits": "There is no silicon channel, gate metal or fixed charge, and the layer was put at the interface by hand. The potentials have no explicit long-range electrostatics. PET-MAD's energies favour large dipoles more than r²SCAN's do, so it probably exaggerates differences between layers. The slab's free faces can set its gap. The melt's height is fixed by an assumed volume for each oxide, which the added thickness mostly repeats.", "note": "This is one small glass. Its step scatters from glass to glass by 0.6 to 1.2 V, depending on the layer, so only the mean of many is a prediction. A state's shares are as the DFT code divides it among the atoms, and another division would give other shares.", "zero_of_the_shifts": "The blank only adds HfO₂ to HfO₂, which should shift nothing, yet its vacuum step lies 0.26 ± 0.05 V from that of the stack with no layer, for an unknown cause. So the zero of these shifts is unsure by about that much, and those from the blank were mostly more negative than the measured ones.", "threshold_shift_of_all_cells_V": {"mean": -1.219, "standard_error": 0.075, "cells": 128, "mean_from_the_stack_with_no_layer": -0.954}, "r2SCAN": {"vacuum_step_hafnia_less_silica_eV": 1.538, "slab_gap_eV": 3.595, "highest_filled_state_shares": {"Si": 0.0, "O": 0.95, "Hf": 0.05, "Sr": 0.0, "Li": 0.0}, "lowest_empty_state_shares": {"Si": 0.24, "O": 0.7, "Hf": 0.01, "Sr": 0.04, "Li": 0.01}, "threshold_shift_V": -1.934, "largest_force_left_eV_per_angstrom": 0.091, "dopants": {"Li": {"effective_coordination_number": 2.02, "oxygen_bond_angstrom": 1.89, "share_of_its_oxygens_on_Si": 0.5, "share_of_its_oxygens_on_Hf": 0.5}, "Sr": {"effective_coordination_number": 5.9, "oxygen_bond_angstrom": 2.552, "share_of_its_oxygens_on_Si": 0.37, "share_of_its_oxygens_on_Hf": 0.7}}, "Si_O_Si_bridges": 47, "oxygens_on_one_Si": 4, "O_O_bonds": 0}, "structure_from_the_learned_potentials": {"cell_angstrom": [10.5, 10.5, 30.0], "elements": "Si O O Si Si Si Si O O Si Si O Si O O O O O O Si O O Si O O O O Si O Si O Si O O O O O O Si O O O Si O Si O Si Si O Si O Si Si O O Si O O O O O O O Si O Si O O O O O O O O O O Hf O O O O O O Hf Hf O Hf Hf Hf Hf O Hf O O Hf Hf Hf O O O O O O Hf Hf O O O O O O O Hf O O Hf O O O O O Hf O Hf O O O O O O O Hf O Hf O Hf Hf O O O Hf O Hf Hf O O O Sr O Sr O Sr Sr Li Sr O Li O Sr", "tags": "111001111100101010001101100110101000101010111000011100101001101101110101111211211211111112111211211121221121112122111221211122121221121121112211111111111111111", "positions_angstrom": [[8.768, 1.187, 13.804], [4.491, 4.506, 10.878], [3.842, 7.257, 11.04], [3.596, 3.694, 6.846], [5.059, 10.08, 8.666], [7.647, 4.734, 12.355], [2.762, 6.609, 12.094], [8.744, 0.532, 12.238], [1.661, 3.188, 12.808], [2.17, 9.592, 13.079], [6.963, 6.134, 8.433], [6.933, 4.547, 8.724], [9.744, 9.983, 11.482], [4.485, 0.013, 5.455], [6.124, 4.712, 12.993], [4.47, 0.942, 7.97], [10.034, 2.228, 13.754], [0.477, 1.61, 8.113], [4.698, 9.013, 7.518], [1.615, 8.083, 7.305], [3.687, 5.632, 13.086], [10.238, 5.826, 9.578], [4.222, 6.594, 6.799], [10.297, 4.166, 11.601], [7.691, 3.754, 11.066], [10.227, 4.294, 7.455], [6.672, 10.283, 8.832], [4.58, 8.646, 11.314], [4.15, 2.898, 12.921], [5.058, 1.201, 6.452], [1.798, 5.724, 11.18], [3.952, 9.093, 6.054], [10.029, 10.473, 9.965], [4.401, 7.62, 5.518], [2.312, 8.982, 6.096], [0.42, 6.954, 7.232], [2.013, 7.707, 13.013], [8.428, 6.353, 7.731], [4.285, 3.223, 9.878], [5.656, 6.439, 7.541], [8.835, 8.557, 11.379], [4.059, 3.789, 8.393], [2.776, 2.217, 12.199], [3.174, 2.269, 10.609], [7.144, 3.224, 9.63], [4.502, 2.638, 6.002], [7.608, 0.792, 7.933], [0.862, 3.185, 7.93], [8.03, 2.126, 8.805], [7.483, 7.667, 11.147], [0.627, 9.643, 12.292], [0.695, 4.819, 10.435], [9.959, 5.845, 7.971], [2.048, 3.235, 6.83], [2.514, 0.755, 12.731], [10.395, 0.1, 8.367], [6.987, 7.167, 9.701], [1.39, 3.783, 9.357], [3.802, 5.15, 6.197], [4.455, 9.677, 10.087], [3.834, 9.31, 12.573], [8.996, 0.065, 7.504], [9.356, 7.074, 14.782], [4.616, 4.408, 12.491], [0.916, 9.347, 8.106], [0.039, 3.71, 13.203], [5.731, 2.47, 9.925], [6.171, 8.48, 11.759], [6.688, 1.162, 6.617], [0.457, 4.689, 14.442], [2.917, 7.122, 7.714], [7.863, 6.338, 12.012], [4.263, 0.475, 20.491], [1.483, 3.668, 20.122], [6.63, 8.342, 20.644], [6.908, 0.233, 24.545], [3.916, 10.088, 16.303], [9.596, 2.702, 19.46], [8.838, 6.01, 22.904], [5.335, 8.998, 15.399], [2.43, 0.998, 17.256], [10.102, 3.969, 22.163], [7.313, 1.854, 14.157], [6.004, 10.006, 19.6], [9.081, 5.252, 15.522], [5.933, 5.621, 18.572], [4.227, 4.753, 17.762], [5.364, 6.787, 20.075], [0.281, 2.292, 21.021], [5.435, 5.81, 23.414], [9.281, 7.64, 20.709], [5.749, 2.166, 21.472], [3.57, 6.506, 16.959], [3.748, 9.401, 23.372], [0.975, 10.268, 18.385], [10.483, 5.87, 21.638], [7.774, 7.588, 22.198], [1.132, 6.372, 18.0], [5.068, 2.847, 17.695], [2.5, 8.988, 17.438], [6.82, 4.811, 24.388], [9.961, 4.123, 16.939], [0.54, 7.511, 22.668], [5.668, 9.852, 23.354], [2.825, 7.532, 18.815], [4.788, 8.3, 18.847], [7.582, 2.676, 22.455], [6.421, 6.012, 21.646], [4.326, 3.035, 20.16], [3.655, 7.676, 21.003], [2.16, 2.473, 22.289], [7.543, 9.852, 18.33], [2.912, 0.545, 22.117], [6.233, 7.88, 23.524], [10.352, 8.778, 17.31], [9.92, 7.372, 18.691], [3.545, 5.647, 19.566], [6.553, 0.265, 21.737], [4.794, 4.097, 22.391], [9.872, 10.374, 19.798], [3.681, 6.541, 23.916], [3.048, 4.06, 21.39], [4.557, 4.242, 15.69], [8.547, 1.121, 18.504], [8.716, 9.267, 22.816], [10.06, 0.801, 22.26], [10.199, 0.876, 17.351], [9.072, 2.397, 24.494], [8.692, 6.534, 17.368], [2.008, 5.636, 21.882], [4.628, 1.287, 22.941], [0.72, 4.386, 18.407], [7.19, 4.629, 15.808], [8.35, 0.926, 23.375], [9.962, 5.473, 19.69], [10.349, 9.321, 21.534], [8.474, 4.052, 23.589], [1.163, 8.435, 19.729], [1.802, 0.975, 20.023], [7.6, 2.179, 17.09], [2.631, 7.668, 22.672], [1.626, 9.6, 22.42], [3.675, 1.673, 18.754], [6.126, 2.787, 15.898], [2.178, 9.678, 14.717], [2.484, 3.669, 17.714], [4.637, 1.295, 15.346], [5.714, 0.179, 13.532], [4.844, 0.22, 17.976], [8.099, 8.784, 16.186], [8.732, 4.397, 13.479], [2.504, 2.862, 15.403], [5.301, 6.45, 15.204], [0.117, 0.163, 15.676], [1.34, 7.449, 15.669], [6.798, 1.584, 19.73], [9.604, 7.253, 12.996], [9.07, 10.433, 14.738], [7.871, 4.318, 18.492]]}, "structure_after_r2SCAN": {"cell_angstrom": [10.5, 10.5, 30.0], "elements": "Si O O Si Si Si Si O O Si Si O Si O O O O O O Si O O Si O O O O Si O Si O Si O O O O O O Si O O O Si O Si O Si Si O Si O Si Si O O Si O O O O O O O Si O Si O O O O O O O O O O Hf O O O O O O Hf Hf O Hf Hf Hf Hf O Hf O O Hf Hf Hf O O O O O O Hf Hf O O O O O O O Hf O O Hf O O O O O Hf O Hf O O O O O O O Hf O Hf O Hf Hf O O O Hf O Hf Hf O O O Sr O Sr O Sr Sr Li Sr O Li O Sr", "tags": "111001111100101010001101100110101000101010111000011100101001101101110101111211211211111112111211211121221121112122111221211122121221121121112211111111111111111", "positions_angstrom": [[8.843, 1.124, 13.717], [4.486, 4.429, 10.892], [3.914, 7.211, 11.026], [3.596, 3.694, 6.846], [5.059, 10.08, 8.666], [7.662, 4.655, 12.349], [2.833, 6.542, 12.061], [8.764, 0.47, 12.157], [1.674, 3.137, 12.634], [2.174, 9.52, 13.03], [6.963, 6.134, 8.433], [6.933, 4.547, 8.724], [9.757, 9.901, 11.444], [4.485, 0.013, 5.455], [6.137, 4.597, 12.972], [4.47, 0.942, 7.97], [10.105, 2.154, 13.653], [0.477, 1.61, 8.113], [4.698, 9.013, 7.518], [1.615, 8.083, 7.305], [3.699, 5.547, 13.07], [10.259, 5.844, 9.565], [4.222, 6.594, 6.799], [10.294, 4.179, 11.551], [7.712, 3.7, 11.044], [10.227, 4.294, 7.455], [6.672, 10.283, 8.832], [4.599, 8.623, 11.314], [4.13, 2.77, 12.856], [5.058, 1.201, 6.452], [1.844, 5.72, 11.12], [3.952, 9.093, 6.054], [10.044, 10.44, 9.946], [4.401, 7.62, 5.518], [2.312, 8.982, 6.096], [0.42, 6.954, 7.232], [2.08, 7.66, 12.941], [8.428, 6.353, 7.731], [4.292, 3.179, 9.862], [5.656, 6.439, 7.541], [8.842, 8.485, 11.321], [4.059, 3.789, 8.393], [2.771, 2.117, 12.093], [3.197, 2.164, 10.508], [7.141, 3.217, 9.621], [4.502, 2.638, 6.002], [7.608, 0.792, 7.933], [0.862, 3.185, 7.93], [8.03, 2.126, 8.805], [7.49, 7.6, 11.144], [0.612, 9.499, 12.243], [0.713, 4.829, 10.42], [9.959, 5.845, 7.971], [2.048, 3.235, 6.83], [2.404, 0.674, 12.608], [10.395, 0.1, 8.367], [6.974, 7.154, 9.69], [1.39, 3.783, 9.357], [3.802, 5.15, 6.197], [4.462, 9.639, 10.071], [3.877, 9.313, 12.563], [8.996, 0.065, 7.504], [9.43, 6.935, 14.653], [4.612, 4.292, 12.516], [0.916, 9.347, 8.106], [0.092, 3.651, 13.124], [5.74, 2.441, 9.871], [6.196, 8.442, 11.738], [6.688, 1.162, 6.617], [0.548, 4.634, 14.331], [2.917, 7.122, 7.714], [7.839, 6.264, 11.99], [4.543, 0.213, 20.318], [1.745, 3.394, 19.937], [6.881, 8.062, 20.446], [7.162, -0.039, 24.357], [4.138, 9.853, 16.214], [9.895, 2.479, 19.244], [9.092, 5.737, 22.716], [5.533, 8.74, 15.27], [2.69, 0.739, 17.125], [10.356, 3.697, 21.975], [7.391, 1.8, 14.01], [6.271, 9.742, 19.457], [9.196, 5.118, 15.464], [6.105, 5.372, 18.333], [4.361, 4.49, 17.584], [5.598, 6.525, 19.873], [0.539, 2.031, 20.854], [5.69, 5.537, 23.226], [9.529, 7.386, 20.532], [6.005, 1.921, 21.307], [3.74, 6.265, 16.799], [4.003, 9.128, 23.184], [1.196, 10.022, 18.184], [10.736, 5.601, 21.465], [8.029, 7.315, 22.01], [1.326, 6.087, 17.853], [5.234, 2.61, 17.522], [2.712, 8.726, 17.271], [7.075, 4.538, 24.2], [10.084, 3.905, 16.783], [0.795, 7.238, 22.48], [5.922, 9.58, 23.166], [3.048, 7.267, 18.648], [5.022, 8.048, 18.654], [7.836, 2.404, 22.267], [6.659, 5.737, 21.432], [4.577, 2.773, 19.988], [3.897, 7.407, 20.807], [2.414, 2.2, 22.101], [7.807, 9.628, 18.196], [3.167, 0.272, 21.929], [6.488, 7.608, 23.336], [10.561, 8.519, 17.131], [10.161, 7.114, 18.537], [3.77, 5.383, 19.384], [6.808, -0.007, 21.549], [5.048, 3.824, 22.203], [10.137, 10.164, 19.612], [3.936, 6.269, 23.728], [3.296, 3.791, 21.219], [4.694, 3.997, 15.486], [8.787, 0.902, 18.309], [8.971, 8.994, 22.628], [10.315, 0.529, 22.072], [10.436, 0.631, 17.133], [9.327, 2.124, 24.306], [8.853, 6.316, 17.245], [2.263, 5.363, 21.694], [4.883, 1.015, 22.753], [0.86, 4.073, 18.254], [7.329, 4.429, 15.729], [8.604, 0.653, 23.187], [10.156, 5.208, 19.527], [10.607, 9.062, 21.355], [8.729, 3.78, 23.401], [1.377, 8.174, 19.54], [2.082, 0.698, 19.841], [7.789, 1.936, 16.909], [2.886, 7.396, 22.484], [1.881, 9.327, 22.232], [3.911, 1.394, 18.639], [6.288, 2.587, 15.75], [2.146, 9.605, 14.653], [2.625, 3.428, 17.505], [4.817, 1.026, 15.188], [6.037, -0.128, 13.527], [5.111, -0.025, 17.82], [8.269, 8.573, 16.09], [8.777, 4.3, 13.425], [2.673, 2.496, 15.278], [5.56, 6.232, 15.204], [0.245, -0.181, 15.464], [1.54, 7.182, 15.534], [7.08, 1.374, 19.564], [9.745, 7.202, 12.91], [9.069, 10.327, 14.617], [8.02, 4.047, 18.387]]}, "run_times": ["melt and quench of 2 cells with the learned potential PET-MAD, 64 runs (159 atoms): 2,457 to 6,247 s each on 4 vCPUs (AMD EPYC, Intel Xeon).", "r²SCAN relaxation, 128 runs (159 atoms): 148 to 805 s each on 16 vCPUs (AMD EPYC, Intel Xeon).", "HSE06 single point, 4 runs (159 atoms): 485 to 818 s each on 16 vCPUs (AMD EPYC, Intel Xeon)."]}